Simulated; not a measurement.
{"formula": "AgAlSe2", "space_group": "I-42d", "property": "core-level binding energy in X-ray photoemission", "of": {"line": "Ag 3d5/2"}, "method": {"name": "HSE06 without the valence electrons' spin–orbit coupling, with a core electron taken out of one atom in a supercell of 64 atoms, and the valence electrons relaxed (ΔSCF)", "program": "dft", "known_error": "In our tests without moments, this calculation in HSE06 put 15 measured lines of elements past Ti too low by 0.4 to 2.8 eV, so only differences between one element's crystals should be set against measurements."}, "notes": ["The hole leaves the supercell charged. The DFT code adds 0.29 eV for its periodic images, with the electrons' permittivity of 5.9 to 6.2 that it gives in r²SCAN.", "Counted from the valence band's top, an energy tells as much of that top as of the atom's charge, and a spectrum that is counted from the Fermi level would lie higher.", "The energies are the calculation's own, with no measured line to set their scale. In the supercell, the DFT code's search for a lower state of the electrons was off. Satellites, vibrations and surfaces are left out.", "The remaining notes are on the crystal's structure and ground state.", "r²SCAN puts Cu's and Ag's filled d levels too high, so such a compound's gap is typically 0.6 to 1.1 eV too narrow, and can close."], "values": {"binding_energy_from_the_valence_band_top_eV": 364.92, "counted_from": "the valence band's top"}, "structure": {"cell": {"a": 6, "c": 10.939}, "sites": [["Ag", "4a", 0, 0, 0], ["Al", "4b", 0, 0, 0.5], ["Se", "8d", 0.2876, 0.25, 0.125]], "relaxed_in": "r²SCAN", "starting_structure": "a measured one from the Crystallography Open Database"}, "ground_state": {"method": "r²SCAN", "program": "dft", "energy_above_hull_meV_per_atom": 0, "magnetic_order": "none"}, "notes_on_the_results": {"notes": ["The same calculation in plain r²SCAN gives 367.54 eV. Part of that difference is the core's own, and alike in all of the element's crystals."]}, "run_times": {"this_property": ["HSE06 single point (8 atoms, 72 k-points): 30 s on 16 vCPUs (Intel Xeon).", "r²SCAN DFPT permittivity and Born charges with their ground state (8 atoms, 5×5×5 k-mesh, 5×5×5 k-mesh for the density and further k-points of its own for the field's response): 20 s on 16 vCPUs (AMD EPYC).", "pydefect, image-charge correction: 2 s on 4 vCPUs (AMD EPYC).", "HSE06 ΔSCF core-level binding energy from a ground state and a spin-polarised core-hole run (64 atoms, 9 k-points): 25 min on 32 vCPUs (AMD EPYC).", "r²SCAN single point (8 atoms, 72 k-points): 7 s on 4 vCPUs (AMD EPYC).", "r²SCAN ΔSCF core-level binding energy from a ground state and a spin-polarised core-hole run (64 atoms, 9 k-points): 2.2 min on 16 vCPUs (AMD EPYC).", "Together these used 14 vCPU-hours."]}}